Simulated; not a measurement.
{"formula": "V4N3", "space_group": "I4/mmm", "property": "magnetic ordering temperature, exchange couplings and magnons", "method": {"name": "r²SCAN linear response, with a classical Monte Carlo", "program": "The DFT code and UppASD 6.0.2"}, "notes": ["The spins are turned slightly, with all the electrons free to relax, and the energy is mapped on E = −Σ J e·e over pairs of unit vectors, so a positive J favours parallel spins.", "The response is on a k-mesh of 900 points, with 152 empty bands and a smearing of 0.1 eV.", "The model leaves out anisotropy, which can hold a collinear order against a small gain.", "The Curie–Weiss temperature is much rougher than an ordering temperature, and can have the wrong sign where couplings compete.", "A coupling's neighbours are the number of such pairs that an atom of its first site has, on average.", "An element's sites are numbered as they come in the structure.", "The remaining notes are on the crystal's structure and ground state.", "r²SCAN can give a metal moments that are too large, or that the real one lacks, and can choose the wrong order."], "caution": "Some of these results are doubtful; see the notes after them.", "structure": {"cell": {"a": 4.077, "c": 7.975}, "sites": [["V", "4c", 0, 0.5, 0], ["V", "4e", 0, 0, 0.2549], ["N", "2a", 0, 0, 0], ["N", "4d", 0, 0.5, 0.25]], "relaxed_in": "r²SCAN", "starting_structure": "a calculated one from the Materials Project"}, "values": {"neel_temperature_K": null, "mean_field_temperature_K": null, "curie_weiss_temperature_K": 8.1, "model_keeps_the_order": false, "magnon_bandwidth_meV": null, "mean_spins_with_what_they_induce_μB": {"V2": 0.42}, "chief_couplings": [{"pair": "V2–V2", "distance_Å": 2.88, "neighbours": 2, "spins": "parallel", "J_meV": 6.8}, {"pair": "V2–V2", "distance_Å": 2.88, "neighbours": 2, "spins": "opposed", "J_meV": 0.9}, {"pair": "V2–V2", "distance_Å": 3.91, "neighbours": 1, "spins": "opposed", "J_meV": 21.0}, {"pair": "V2–V2", "distance_Å": 4.07, "neighbours": 4, "spins": "opposed", "J_meV": -8.5}, {"pair": "V2–V2", "distance_Å": 4.07, "neighbours": 1, "spins": "opposed", "J_meV": 5.6}, {"pair": "V2–V2", "distance_Å": 5.65, "neighbours": 4, "spins": "parallel", "J_meV": 3.3}, {"pair": "V2–V2", "distance_Å": 5.76, "neighbours": 2, "spins": "parallel", "J_meV": -6.3}, {"pair": "V2–V2", "distance_Å": 5.76, "neighbours": 2, "spins": "parallel", "J_meV": -4.3}, {"pair": "V2–V2", "distance_Å": 5.76, "neighbours": 4, "spins": "parallel", "J_meV": 3.7}, {"pair": "V2–V2", "distance_Å": 6.97, "neighbours": 4, "spins": "opposed", "J_meV": -3.7}]}, "ground_state": {"method": "r²SCAN", "program": "dft", "energy_above_hull_meV_per_atom": 93, "magnetic_order": "antiferromagnetic"}, "notes_on_the_results": {"notes": ["In this calculation it is a metal.", "All of one atom's couplings add up to: V2 +37.2 meV. In such a sum each counts as positive where it favours this order. The model fades them out between 7 and 14 Å, and each sum is of the faded ones, though the chief couplings are given whole. Pairs that the crystal's symmetry relates have different couplings in this order, which no Heisenberg model on a rigid lattice would give. The couplings are therefore averaged, and then add up to: V2 +22.7 meV. In the model, parallel spins lie 10 meV per spin above this order, with the structure held.", "Cooled in UppASD, the model ends in another collinear order, 20 meV per spin below this order. That gain is 63.4% of the cooled state's energy. In that state the V2–V2 pairs at 3.91 Å that are opposed in this order have a mean cosine of +1.00, and the V2–V2 pairs at 5.76 Å that are parallel in this order have a mean cosine of −0.50. That is for the averaged couplings. With those that were calculated, a small turn lowers this order's energy markedly, so a canted state or another order may lie lower.", "In a classical Monte Carlo (UppASD) the cooled state orders at 138 K, against 239 K in mean field. Since that state isn't the collinear order that was calculated, neither of its temperatures is given as a value. Couplings from small turns may not hold so far from the calculated order, so they suggest only that turning some spins would lower it. Moments this small change their size as they turn, which the model leaves out, so the temperatures may be wrong by a factor of two or more.", "The remaining notes are on the crystal's structure and ground state.", "Learned potentials relaxed some other structures of this formula and put them higher, and DFT didn't calculate them, so one may still be lower."]}, "run_times": {"this_property": ["r²SCAN single point (14 atoms, 128 k-points, spin-polarised, light settings): 13 s on 4 vCPUs (AMD EPYC).", "r²SCAN single point with exchange couplings (14 atoms, 900 k-points, spin-polarised): 2.7 h on 16 vCPUs (AMD EPYC).", "UppASD, classical Heisenberg Monte Carlo temperature scan with the model's ground state (4 spins and 676 couplings per cell, supercells of some thousands of spins): 45 s on 16 vCPUs (Intel Xeon).", "Together these used 43 vCPU-hours."]}}